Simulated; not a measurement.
{"material": "RhPb₂ on ZnO(10-10)", "family": "contacts to zinc oxide and gallium oxide", "design": {"semiconductor": "ZnO", "face": "(10-10)", "contact": "RhPb2"}, "name": "RhPb₂ on ZnO(10-10)", "semiconductor": "ZnO", "semiconductor_face": "(10-10)", "contact": "RhPb2", "contact_structure": "relaxed from COD 1524519", "contact_space_group": "I4/mcm", "spin": "none, so any magnetic order is left out", "terminating_element": null, "segregated_element": null, "method": "Periodic cells of alternating semiconductor and contact, each with two interfaces and its own orientation of the contact, which takes the strain. The learned potential PET-MAD chose each cell's endings and arrangement. Our DFT code then relaxed all but the semiconductor's middle in r²SCAN (PAW, 480 eV). A barrier joins r²SCAN's Fermi level to the bulk's HSE06 band edges through the electrostatic potential in that middle, with spin–orbit coupling in the valence edge. It and the interface energy are means of the cell's two interfaces. The interface energy is against the bulk semiconductor and the strained contact, whose strain energy is the learned potential's, at the chemical potentials given, which are in the middle of any range that is left free, and against the pure element for any added atoms. That with no reservoir has each cell at the potentials that favour it least, of those that the two crystals allow. A relaxation has settled once its forces are under 0.12 eV/Å and the next step promises under 0.03 eV, or once they are under 0.35 eV/Å and two steps have gained under 0.03 eV.", "check_against_measurements": {"summary": "This method failed its comparison with measurements on such contacts. Against published electron barriers of 28 contacts on ZnO and β-Ga₂O₃, it was 0.57 eV off (root mean square), and 0.28 eV too low on average. The difference between two contacts was 0.75 eV off, which is worse than the 0.25 eV of predicting none, as it makes barriers vary with the metal far more than measured ones do. Compounds and interface energies are unchecked. That comparison came before the search was made to favour stoichiometric faces, and a rerun of most of its cases was still worse than predicting none. The calculated gaps of ZnO and β-Ga₂O₃ are only 2.50 and 4.19 eV, against a measured 3.35 (as quoted in Allen's thesis, University of Canterbury, 2008) and 4.88 (as quoted by Mock et al., Physical Review B 96, 245205, 2017), so hole barriers are probably too low. So these values are this method's, and aren't known to be a real contact's.", "properties": {}}, "notes": ["with one cell, the barrier is that of the arrangement found, and another search could give a different one", "every interface is clean and at 0 K; the search lets the outer 3 to 4 Å of each crystal mix, which for a reactive metal can take up most or all of the contact, as that may be only 11 Å thick", "the search is short and can miss the lowest arrangement, and the barriers have no image lowering or band bending", "the k-mesh is shifted to leave out the zone's centre, so states at a band's very edge aren't sampled; a negative barrier means that the Fermi level lies in the band, and its size is rough", "VASP supplied the band edges' small steps from the k-mesh to the true extrema, and the spin–orbit shift", "in choosing the cells, any more or less O than a stoichiometric face has was priced at whichever end of the semiconductor's range of chemical potentials favours it least"], "electron_barrier_eV": 0.43, "hole_barrier_eV": 2.07, "hse06_band_gap_eV": 2.5, "interface_energy_J_per_m2": 0.85, "interface_energy_with_no_reservoir_J_per_m2": 0.86, "values_are": "means over the cells", "cells_without_a_result": 0, "barrier_standard_error_eV": 0.27, "barrier_standard_error_is": "from the 0.27 eV by which such a contact's cells usually scatter", "chemical_potentials_against_the_elements_eV": {"Zn": -1.64, "O": -1.64, "Rh": -0.17, "Pb": -0.08}, "cells": [{"contact_face": "(112)", "contact_strains_percent": [2.2, -6.5], "area_angstrom2": 50.8, "formula": "O48Pb23Rh12Zn48", "electron_barrier_eV": 0.43, "hole_barrier_eV": 2.07, "interface_energy_J_per_m2": 0.85, "k_mesh": [6, 4, 1], "largest_force_eV_per_angstrom": 0.08, "relaxation_settled": true, "thickest_mixed_layer_angstrom": 0.0, "contact_atoms": 35, "contact_atoms_over_3.6_angstrom_from_the_semiconductors": 25, "structure_from_the_learned_potential": {"lattice_angstrom": [[0.0, 5.226, 0.0], [-9.716, 0.0, 0.0], [0.073, 0.848, 38.484]], "species": ["Rh", "Rh", "Pb", "Pb", "Pb", "Rh", "Rh", "Pb", "Pb", "Pb", "Zn", "Zn", "O", "Zn", "O", "O", "O", "Zn", "O", "O", "Zn", "Zn", "Zn", "O", "Zn", "Zn", "O", "O", "O", "O", "O", "Zn", "Zn", "Zn", "Zn", "O", "Zn", "O", "Zn", "O", "Zn", "O", "Zn", "O", "Zn", "O", "Zn", "O", "Zn", "O", "Zn", "O", "Zn", "O", "Zn", "O", "Zn", "O", "Zn", "O", "Zn", "O", "Zn", "O", "Zn", "O", "Zn", "O", "Zn", "O", "Zn", "O", "Zn", "O", "Zn", "O", "Zn", "O", "Zn", "O", "Zn", "O", "Zn", "Zn", "Zn", "O", "O", "O", "O", "O", "Zn", "Zn", "O", "Zn", "Zn", "Zn", "O", "O", "Zn", "O", "Zn", "O", "O", "O", "Zn", "Zn", "Pb", "Pb", "Pb", "Rh", "Rh", "Pb", "Pb", "Pb", "Pb", "Rh", "Rh", "Pb", "Pb", "Rh", "Pb", "Rh", "Pb", "Pb", "Pb", "Rh", "Pb", "Rh", "Pb", "Pb", "Pb"], "cartesian_positions_angstrom": [[-7.245, 1.648, -15.474], [-2.583, 1.638, -15.458], [-8.162, 4.249, -15.188], [-1.684, 4.24, -15.16], [-4.918, 0.496, -14.228], [-7.243, 0.381, -12.88], [-2.626, 0.381, -12.835], [-0.073, 0.972, -12.806], [-6.894, 2.992, -12.253], [-2.955, 2.992, -12.201], [-8.046, 5.235, -10.379], [-1.692, 5.229, -10.366], [-4.845, 3.216, -10.306], [-4.846, 5.159, -10.224], [-1.693, 3.233, -10.199], [-8.041, 3.235, -10.198], [-0.009, 0.603, -9.464], [-0.008, 2.604, -9.417], [-6.447, 0.614, -9.334], [-3.268, 0.617, -9.299], [-6.432, 2.584, -9.248], [-3.279, 2.584, -9.21], [-9.717, 5.217, -7.552], [-0.001, 3.231, -7.528], [-6.486, 5.217, -7.443], [-3.234, 5.216, -7.416], [-6.467, 3.24, -7.422], [-3.248, 3.243, -7.395], [-8.123, 0.627, -6.569], [-1.589, 0.627, -6.56], [-4.866, 0.626, -6.525], [-8.126, 2.612, -6.543], [-1.584, 2.611, -6.532], [-4.866, 2.599, -6.477], [-4.859, 0.006, -4.647], [-4.859, 3.258, -4.643], [-1.614, 0.009, -4.672], [-1.616, 3.252, -4.676], [-8.102, 0.01, -4.678], [-8.099, 3.25, -4.684], [-6.478, 2.62, -3.74], [-6.478, 0.64, -3.74], [-3.239, 2.62, -3.74], [-3.239, 0.64, -3.74], [0.0, 2.62, -3.74], [0.0, 0.64, -3.74], [-3.239, 0.008, -1.87], [-3.239, 3.253, -1.87], [0.0, 0.008, -1.87], [0.0, 3.253, -1.87], [-6.478, 0.008, -1.87], [-6.478, 3.253, -1.87], [-4.858, 2.62, -0.935], [-4.858, 0.64, -0.935], [-1.619, 2.62, -0.935], [-1.619, 0.64, -0.935], [-8.097, 2.62, -0.935], [-8.097, 0.64, -0.935], [-1.619, 0.008, 0.935], [-1.619, 3.253, 0.935], [-8.097, 0.008, 0.935], [-8.097, 3.253, 0.935], [-4.858, 0.008, 0.935], [-4.858, 3.253, 0.935], [-3.239, 2.62, 1.87], [-3.239, 0.64, 1.87], [0.0, 2.62, 1.87], [0.0, 0.64, 1.87], [-6.478, 2.62, 1.87], [-6.478, 0.64, 1.87], [0.0, 0.008, 3.74], [0.0, 3.253, 3.74], [-6.478, 0.008, 3.74], [-6.478, 3.253, 3.74], [-3.239, 0.008, 3.74], [-3.239, 3.253, 3.74], [-1.611, 2.626, 4.675], [-1.618, 0.644, 4.668], [-8.105, 2.626, 4.675], [-8.099, 0.644, 4.668], [-4.858, 2.615, 4.651], [-4.858, 0.638, 4.658], [-4.858, 5.212, 6.508], [-1.591, 5.233, 6.524], [-8.126, 5.233, 6.524], [-4.856, 3.232, 6.533], [-1.573, 3.251, 6.559], [-8.14, 3.251, 6.558], [-3.237, 0.624, 7.423], [-6.479, 0.625, 7.422], [-3.208, 2.601, 7.408], [-6.506, 2.601, 7.406], [-0.0, 0.646, 7.492], [-9.715, 2.63, 7.593], [-3.193, 5.195, 9.265], [-6.523, 5.197, 9.264], [-6.486, 3.22, 9.296], [-3.227, 3.218, 9.3], [-9.717, 5.244, 9.361], [-9.714, 3.259, 9.504], [-4.858, 2.424, 9.995], [-4.858, 0.521, 10.184], [-8.079, 0.691, 10.194], [-1.639, 0.691, 10.197], [-8.04, 2.691, 10.454], [-1.67, 2.692, 10.458], [-4.846, 4.335, 12.135], [-8.076, 0.382, 12.514], [-1.617, 0.384, 12.517], [-7.2, 3.021, 12.979], [-2.484, 3.023, 12.987], [-4.843, 1.624, 13.785], [-9.7, 2.912, 14.251], [-6.486, 4.307, 15.452], [-3.208, 4.306, 15.458], [-7.298, 1.695, 15.554], [-2.399, 1.694, 15.558], [-9.704, 0.242, 16.2], [-4.846, 1.594, 17.145], [-2.404, 0.2, 18.05], [-1.55, 2.818, 18.038], [-7.276, 0.206, 18.044], [-8.137, 2.823, 18.036], [-4.84, 4.073, 18.967], [-9.703, 0.139, 19.765], [-7.302, 4.011, 20.598], [-6.433, 1.384, 20.601], [-2.381, 4.007, 20.61], [-3.248, 1.38, 20.612], [-9.702, 2.595, 21.693], [-4.842, 4.019, 22.432]]}, "structure_relaxed_in_r2scan": {"lattice_angstrom": [[0.0, 5.226, 0.0], [-9.716, 0.0, 0.0], [0.078, 0.817, 38.441]], "species": ["Rh", "Rh", "Pb", "Pb", "Pb", "Rh", "Rh", "Pb", "Pb", "Pb", "Zn", "Zn", "O", "Zn", "O", "O", "O", "Zn", "O", "O", "Zn", "Zn", "Zn", "O", "Zn", "Zn", "O", "O", "O", "O", "O", "Zn", "Zn", "Zn", "Zn", "O", "Zn", "O", "Zn", "O", "Zn", "O", "Zn", "O", "Zn", "O", "Zn", "O", "Zn", "O", "Zn", "O", "Zn", "O", "Zn", "O", "Zn", "O", "Zn", "O", "Zn", "O", "Zn", "O", "Zn", "O", "Zn", "O", "Zn", "O", "Zn", "O", "Zn", "O", "Zn", "O", "Zn", "O", "Zn", "O", "Zn", "O", "Zn", "Zn", "Zn", "O", "O", "O", "O", "O", "Zn", "Zn", "O", "Zn", "Zn", "Zn", "O", "O", "Zn", "O", "Zn", "O", "O", "O", "Zn", "Zn", "Pb", "Pb", "Pb", "Rh", "Rh", "Pb", "Pb", "Pb", "Pb", "Rh", "Rh", "Pb", "Pb", "Rh", "Pb", "Rh", "Pb", "Pb", "Pb", "Rh", "Pb", "Rh", "Pb", "Pb", "Pb"], "cartesian_positions_angstrom": [[-7.198, 1.633, -15.503], [-2.624, 1.624, -15.488], [-8.134, 4.227, -15.174], [-1.72, 4.218, -15.137], [-4.922, 0.524, -14.226], [-7.256, 0.366, -12.873], [-2.624, 0.367, -12.826], [-0.081, 1.038, -12.864], [-6.945, 2.987, -12.237], [-2.933, 2.988, -12.176], [-8.043, 5.264, -10.403], [-1.692, 5.258, -10.392], [-4.839, 3.235, -10.301], [-4.838, 5.178, -10.241], [-1.695, 3.255, -10.181], [-8.037, 3.258, -10.174], [-0.007, 0.614, -9.465], [-0.008, 2.616, -9.425], [-6.439, 0.623, -9.334], [-3.266, 0.628, -9.293], [-6.424, 2.594, -9.253], [-3.279, 2.593, -9.208], [-9.717, 5.221, -7.574], [-0.001, 3.238, -7.517], [-6.483, 5.219, -7.461], [-3.232, 5.219, -7.43], [-6.464, 3.244, -7.413], [-3.249, 3.247, -7.38], [-8.121, 0.628, -6.569], [-1.588, 0.629, -6.557], [-4.865, 0.627, -6.52], [-8.125, 2.613, -6.551], [-1.583, 2.612, -6.537], [-4.866, 2.598, -6.479], [-4.859, 0.004, -4.655], [-4.859, 3.257, -4.634], [-1.613, 0.008, -4.682], [-1.617, 3.252, -4.668], [-8.102, 0.009, -4.69], [-8.099, 3.25, -4.678], [-6.478, 2.62, -3.74], [-6.478, 0.64, -3.74], [-3.239, 2.62, -3.74], [-3.239, 0.64, -3.74], [0.0, 2.62, -3.74], [0.0, 0.64, -3.74], [-3.239, 0.008, -1.87], [-3.239, 3.253, -1.87], [0.0, 0.008, -1.87], [0.0, 3.253, -1.87], [-6.478, 0.008, -1.87], [-6.478, 3.253, -1.87], [-4.858, 2.62, -0.935], [-4.858, 0.64, -0.935], [-1.619, 2.62, -0.935], [-1.619, 0.64, -0.935], [-8.097, 2.62, -0.935], [-8.097, 0.64, -0.935], [-1.619, 0.008, 0.935], [-1.619, 3.253, 0.935], [-8.097, 0.008, 0.935], [-8.097, 3.253, 0.935], [-4.858, 0.008, 0.935], [-4.858, 3.253, 0.935], [-3.239, 2.62, 1.87], [-3.239, 0.64, 1.87], [0.0, 2.62, 1.87], [0.0, 0.64, 1.87], [-6.478, 2.62, 1.87], [-6.478, 0.64, 1.87], [0.0, 0.008, 3.74], [0.0, 3.253, 3.74], [-6.478, 0.008, 3.74], [-6.478, 3.253, 3.74], [-3.239, 0.008, 3.74], [-3.239, 3.253, 3.74], [-1.612, 2.623, 4.685], [-1.618, 0.642, 4.664], [-8.104, 2.623, 4.685], [-8.098, 0.642, 4.664], [-4.858, 2.612, 4.661], [-4.858, 0.636, 4.655], [-4.857, 5.207, 6.515], [-1.594, 5.228, 6.53], [-8.121, 5.228, 6.53], [-4.857, 3.229, 6.531], [-1.58, 3.246, 6.56], [-8.135, 3.246, 6.56], [-3.237, 0.62, 7.422], [-6.478, 0.62, 7.421], [-3.214, 2.595, 7.432], [-6.502, 2.595, 7.43], [0.0, 0.644, 7.479], [-9.716, 2.624, 7.601], [-3.193, 5.188, 9.276], [-6.52, 5.188, 9.276], [-6.473, 3.209, 9.308], [-3.241, 3.209, 9.31], [-9.715, 5.246, 9.361], [-9.714, 3.258, 9.496], [-4.859, 2.423, 10.075], [-4.857, 0.511, 10.188], [-8.08, 0.694, 10.182], [-1.633, 0.694, 10.182], [-8.04, 2.692, 10.455], [-1.673, 2.692, 10.456], [-4.848, 4.384, 12.185], [-8.042, 0.412, 12.51], [-1.656, 0.413, 12.511], [-7.183, 3.033, 12.958], [-2.513, 3.033, 12.962], [-4.848, 1.674, 13.827], [-9.705, 2.93, 14.196], [-6.525, 4.336, 15.455], [-3.168, 4.336, 15.458], [-7.334, 1.732, 15.589], [-2.363, 1.731, 15.591], [-9.705, 0.288, 16.181], [-4.846, 1.568, 17.148], [-2.468, 0.207, 18.052], [-1.566, 2.833, 18.04], [-7.219, 0.208, 18.047], [-8.127, 2.834, 18.038], [-4.843, 4.062, 18.99], [-9.707, 0.148, 19.722], [-7.409, 4.008, 20.569], [-6.457, 1.375, 20.551], [-2.29, 4.006, 20.579], [-3.227, 1.373, 20.564], [-9.702, 2.602, 21.705], [-4.836, 4.007, 22.378]]}}], "run_times": ["structure search with the learned potential PET-MAD (131 atoms): 609 s on 16 vCPUs (AMD EPYC).", "r²SCAN relaxation in our DFT code (131 atoms): 224 s on 16 vCPUs (Intel Xeon).", "r²SCAN single point in our DFT code (131 atoms): 1,504 s on 16 vCPUs (Intel Xeon)."]}